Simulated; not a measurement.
{"material": "amorphous Si₅₄Mg₂₆Ti₂₀ oxide", "family": "silicate glasses and oxynitrides", "design": {"base": "Si", "second": "Ti", "second_percent": 20, "third": "Mg", "third_percent": 26, "fourth": null, "fourth_percent": 0, "nitrogen": 0}, "nominal_atomic_percent": {"Mg": 9.49, "O": 63.5, "Si": 19.71, "Ti": 7.3}, "method": "One cell of this glass, which learned potentials quenched from the melt and DFT then relaxed. One cell's values scatter about the glass's. Springs kept the hot anions from pairing. So fast a quench leaves more disorder than a real glass has, and the composition may really crystallise or unmix. VASP then calculated the cells in r²SCAN+rVV10 at one k-point, without spin. A cell counts as relaxed if no force is over 0.15 eV/Å. A learned potential proposes how the ions follow a strain or a field, and directions in which it slides are pinned. That can leave one cell's modulus a fifth too high. The moduli are Voigt's averages, an upper bound. Neighbours are counted within 1.32 times the cation's usual distance to its three nearest anions, and their means are over the cations. The mean bond length averages each kind of bond's median. The formation energy is from the elements' crystals and molecules, whose runs had their own cutoff and k-meshes, with no correction. The electrons' responses are plain r²SCAN's. The spectrum is of independent electrons on a finer mesh, with the empty bands raised by HSE06's shift. Tauc's line is fitted where α is 30,000 to 200,000 per cm, and no gap is given where it ends well below the cells' lowest transitions. The index is at 633 nm, from ε∞ in a finite field, with that spectrum's dispersion.", "check_against_measurements": {"summary": "Against measurements on dense films and bulk glasses of oxides and oxynitrides, this method's mean error, and its root-mean-square error in a change, were: density 1% low and 5% (45 cases); Young's modulus 18% low and 21% (29 cases); index 1% high and 3% (34 cases); dielectric constant κ 3% low and 37% (76 cases); Tauc gap 13% low and 23% (31 cases, and 1 with no value). Over amorphous materials of all sorts, they were 1% high and 2% for 50 bond lengths, and 1% high and 13% for 53 coordination numbers. No formation energy or thermal conductivity was compared.", "properties": {"density": {"bar": "met", "least_change_taken_as_resolved": "12%"}, "Young's modulus": {"bar": "missed, with an error in a change of 21% (23% among films), against a bar of 11% and 64% for predicting no change", "least_change_taken_as_resolved": "26%"}, "refractive index": {"bar": "missed, with an error in a change of 4.1% among films, against a bar of 3.5% and 19% for predicting no change", "least_change_taken_as_resolved": "7%"}, "dielectric constant κ": {"bar": "missed, with an error in a change of 37% (45% among films), against a bar of 15% and 90% for predicting no change", "least_change_taken_as_resolved": "45%"}, "Tauc gap": {"bar": "missed, with an error in a change of 23%, against a bar of 9% and 39% for predicting no change", "least_change_taken_as_resolved": "26%"}, "mean bond length": {"bar": "missed, with an error in a change of 2.7% among films, against a bar of 2% and 22% for predicting no change", "least_change_taken_as_resolved": "4%"}, "mean coordination number": {"bar": "missed, with an error in a change of 13% (15% among films), against a bar of 10% and 69% for predicting no change", "least_change_taken_as_resolved": "17%"}}}, "atoms_in_the_cell": {"Mg": 9, "O": 61, "Si": 19, "Ti": 7}, "density_g_per_cm3": 2.936, "mean_coordination": 4.629, "mean_bond_length_angstrom": 1.824, "formation_energy_ev_per_atom": -3.052, "static_dielectric_constant": 8.147, "refractive_index": 1.719, "tauc_gap_ev": 4.728, "electronic_dielectric_constant": 2.883, "hse06_gap_between_levels_at_gamma_ev": 4.79, "failures": ["It gave no elastic constants. They came out unstable, which this method's noise can cause."], "structure_from_the_learned_potential": {"cubic_cell_side_angstrom": 10.534, "positions_angstrom": {"Mg": [[6.866, 8.961, 4.749], [4.884, 10.21, 10.284], [8.987, 6.617, 1.881], [10.182, 2.362, 4.463], [1.792, 8.995, 1.259], [7.618, 9.664, 8.521], [7.504, 1.519, 10.384], [8.161, 3.653, 1.938], [10.427, 5.556, 4.854]], "O": [[1.323, 1.619, 10.524], [0.768, 3.844, 5.267], [8.39, 3.14, 4.065], [9.932, 9.763, 7.642], [9.22, 2.132, 0.665], [0.356, 2.987, 2.586], [0.668, 8.605, 2.991], [7.898, 5.27, 8.443], [8.93, 1.11, 6.019], [10.532, 5.083, 8.786], [5.175, 8.658, 1.379], [0.481, 9.7, 10.238], [5.457, 1.589, 10.129], [0.837, 0.778, 5.858], [6.269, 4.615, 4.751], [7.821, 1.126, 8.445], [7.032, 2.802, 6.424], [5.031, 9.011, 5.591], [6.117, 6.613, 7.163], [3.536, 7.655, 7.4], [8.655, 7.785, 8.603], [2.34, 2.72, 6.979], [4.748, 3.724, 2.518], [6.695, 10.133, 3.081], [2.986, 7.953, 2.751], [9.33, 3.159, 7.565], [2.357, 4.722, 2.835], [2.216, 5.318, 6.998], [1.017, 4.692, 0.66], [10.317, 5.522, 2.872], [7.326, 8.81, 6.694], [2.826, 2.231, 3.533], [4.63, 1.129, 1.938], [9.29, 5.691, 6.458], [2.319, 9.001, 5.118], [2.78, 6.173, 9.39], [7.574, 5.475, 2.672], [9.005, 5.146, 0.434], [5.463, 6.058, 9.648], [1.393, 6.674, 4.731], [6.019, 1.898, 4.26], [9.895, 0.467, 2.885], [7.486, 7.012, 4.858], [3.472, 0.473, 6.317], [9.647, 9.406, 4.959], [7.439, 7.262, 0.652], [3.495, 4.148, 5.049], [1.924, 0.262, 2.124], [3.987, 3.992, 10.376], [6.72, 4.008, 0.296], [8.707, 8.545, 2.578], [6.912, 2.019, 1.803], [3.96, 6.295, 1.161], [1.803, 0.453, 8.248], [1.023, 7.523, 7.964], [3.977, 10.399, 3.802], [5.408, 6.885, 3.365], [7.384, 10.028, 0.134], [0.07, 7.13, 0.031], [2.975, 9.908, 10.369], [5.625, 9.246, 8.724]], "Si": [[2.391, 6.635, 7.883], [4.444, 7.422, 2.17], [3.689, 9.831, 5.257], [6.679, 5.935, 3.899], [9.832, 9.459, 3.325], [3.22, 0.867, 2.793], [0.887, 4.524, 2.267], [2.118, 1.153, 6.86], [10.464, 5.51, 10.338], [8.211, 2.03, 7.203], [3.474, 3.74, 3.475], [4.017, 5.591, 10.244], [1.714, 0.22, 9.822], [10.009, 10.42, 6.206], [6.099, 1.104, 2.847], [6.956, 3.134, 4.829], [1.85, 7.943, 3.989], [9.303, 4.75, 7.795], [2.196, 4.038, 6.029]], "Ti": [[7.801, 7.01, 6.883], [10.346, 8.334, 8.98], [5.25, 8.22, 7.338], [7.167, 5.634, 10.131], [0.139, 1.547, 1.411], [7.103, 8.883, 1.415], [5.198, 2.942, 0.741]]}}, "structure_relaxed_by_dft": {"cubic_cell_side_angstrom": 10.528, "positions_angstrom": {"Mg": [[6.857, 8.958, 4.749], [4.865, 10.187, 10.279], [8.965, 6.611, 1.895], [10.173, 2.379, 4.456], [1.764, 8.955, 1.235], [7.617, 9.663, 8.52], [7.503, 1.501, 10.386], [8.156, 3.637, 1.947], [10.412, 5.563, 4.852]], "O": [[1.336, 1.634, 0.008], [0.762, 3.852, 5.253], [8.376, 3.14, 4.065], [9.918, 9.76, 7.638], [9.213, 2.146, 0.653], [0.339, 2.992, 2.582], [0.666, 8.591, 2.981], [7.902, 5.228, 8.464], [8.905, 1.098, 6.007], [0.008, 5.088, 8.782], [5.174, 8.662, 1.366], [0.447, 9.725, 10.242], [5.461, 1.565, 10.132], [0.831, 0.783, 5.847], [6.257, 4.618, 4.751], [7.818, 1.125, 8.447], [7.026, 2.808, 6.432], [5.037, 9.015, 5.599], [6.148, 6.614, 7.194], [3.549, 7.65, 7.384], [8.655, 7.77, 8.603], [2.329, 2.729, 6.979], [4.753, 3.714, 2.515], [6.688, 10.115, 3.083], [2.989, 7.954, 2.751], [9.344, 3.145, 7.55], [2.357, 4.718, 2.84], [2.208, 5.329, 6.986], [1.03, 4.701, 0.662], [10.308, 5.531, 2.872], [7.344, 8.818, 6.685], [2.812, 2.223, 3.515], [4.628, 1.12, 1.936], [9.289, 5.69, 6.464], [2.312, 9.01, 5.105], [2.782, 6.174, 9.381], [7.559, 5.461, 2.657], [9.015, 5.169, 0.44], [5.467, 6.05, 9.643], [1.396, 6.668, 4.733], [6.005, 1.896, 4.265], [9.887, 0.462, 2.867], [7.485, 7.015, 4.845], [3.466, 0.474, 6.328], [9.652, 9.393, 4.953], [7.432, 7.261, 0.648], [3.497, 4.135, 5.047], [1.922, 0.231, 2.112], [3.984, 3.979, 10.374], [6.724, 3.994, 0.31], [8.697, 8.533, 2.579], [6.915, 2.0, 1.807], [3.951, 6.294, 1.158], [1.771, 0.466, 8.245], [1.027, 7.536, 7.955], [3.984, 10.403, 3.807], [5.406, 6.886, 3.356], [7.407, 10.009, 0.125], [0.108, 7.153, 0.026], [2.954, 9.882, 10.346], [5.631, 9.247, 8.723]], "Si": [[2.392, 6.642, 7.875], [4.441, 7.424, 2.161], [3.688, 9.829, 5.261], [6.674, 5.932, 3.892], [9.829, 9.449, 3.319], [3.211, 0.853, 2.783], [0.885, 4.527, 2.269], [2.107, 1.161, 6.858], [10.477, 5.529, 10.333], [8.207, 2.027, 7.198], [3.473, 3.729, 3.472], [4.02, 5.583, 10.235], [1.699, 0.23, 9.819], [9.999, 10.414, 6.198], [6.09, 1.094, 2.854], [6.94, 3.135, 4.836], [1.85, 7.937, 3.983], [9.306, 4.736, 7.796], [2.188, 4.043, 6.024]], "Ti": [[7.819, 7.028, 6.877], [10.34, 8.345, 8.972], [5.262, 8.218, 7.338], [7.169, 5.615, 10.136], [0.133, 1.552, 1.404], [7.105, 8.874, 1.411], [5.195, 2.929, 0.737]]}}, "run_times": ["melt and quench on the learned potential PET-MAD-S 1.6 (with VASP's single points, to correct its pressure), 6 runs (96 to 102 atoms): 3,695 to 6,715 s each on 4 vCPUs (AMD EPYC, Intel Xeon).", "r²SCAN+rVV10 relaxation in VASP, 6 runs (96 to 102 atoms): 386 to 1,273 s each on 16 vCPUs (AMD EPYC).", "r²SCAN response to a field in VASP, 4 runs (96 to 102 atoms): 1,032 to 2,192 s each on 16 vCPUs (AMD EPYC).", "r²SCAN+rVV10 force constants in VASP, 4 runs (96 to 102 atoms): 524 to 1,460 s each on 16 vCPUs (AMD EPYC, Intel Xeon).", "r²SCAN+rVV10 elastic constants in VASP, 5 runs (96 to 102 atoms): 750 to 1,443 s each on 16 vCPUs (AMD EPYC, Intel Xeon).", "HSE06 levels in VASP, 4 runs (96 to 102 atoms): 112 to 184 s each on 16 vCPUs (AMD EPYC, Intel Xeon).", "r²SCAN optical spectrum in VASP, 4 runs (96 to 102 atoms): 537 to 769 s each on 16 vCPUs (AMD EPYC).", "r²SCAN+rVV10 elastic constants in VASP, with no result: 742 s on 16 vCPUs (Intel Xeon)."]}